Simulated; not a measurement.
{"fragment": "AlClI2", "formula": "AlClI2", "face": "RhAl(110)", "about": "Part of a network of reactions for the thermal atomic layer deposition of RhAl on itself. The slab was cut from the crystal at rev-vdW-DF2's lattice (a = 2.990 Å), and is 6.4 Å thick, with its lowest 50% of atoms held and Al and Rh outermost. In rev-vdW-DF2 it had the lowest surface energy of 8 endings of 5 low-index faces that aren't polar, each in its smallest cell, at chemical potentials midway between those of the film's equilibria with its two neighbouring solids. In rev-vdW-DF2's tests of this slab with Cl, CO and an adatom, a finer k-mesh than the energies' moved an energy of adsorption by up to 0.04 eV (2.3%), a wider cell (where the site was the same) by 0.009 eV (0.5%), and more held layers by 0.06 eV (3.7%), where the percentages are of those energies' mean size.", "method": "Plane-wave PAW DFT. rev-vdW-DF2 made the structures and vibrations, from starts that learned potentials proposed, and r²SCAN+rVV10, optB88-vdW and RPBE are single points on those structures. optB88-vdW is close kin to rev-vdW-DF2, so their agreement shows little, and RPBE has no dispersion, so it binds large fragments too weakly. A star marks what is adsorbed. Each fragment is alone in its cell on a clean face, where a film that grows is crowded and rough. Energies are electronic, with no zero-point energy unless they say so. The slab is Al32Rh32, with its lowest 32 atoms held, in a cell of 1.01 nm² by 25 Å, with a dipole correction. Its k-mesh is 2×2 shifted for structures and 3×3 for energies, which are extrapolated from a Gaussian smearing of 0.2 eV. Each energy had a search for lower electronic states. rev-vdW-DF2's also tested for a magnet, and the other methods have spin only where it found one. Free molecules and solids were relaxed in rev-vdW-DF2 too, in cells and meshes of their own, and each method has one cutoff for them and the slab. Atoms count as bonded within 1.22 times the sum of their covalent radii plus 0.1 Å, and hollows of different stacking aren't told apart. Wavenumbers are with the slab held still, so by the reduced mass the stretch of a bond to one of its atoms is too low, by up to about half where that atom is much the lighter.", "search": "The learned potential PET-MAD relaxed 112 starts, which were made by docking it at random sites. It then tried 64 changes to the lowest. Another learned potential relaxed 144 more starts. DFT relaxed 5 of the proposed structures.", "known_errors": ["Against 9 binding energies of H, O and small molecules on Ru, Rh and Ir, derived from measurements, the mean absolute error was 0.33 eV (29% of the mean size) in rev-vdW-DF2, 0.49 (43%) in r²SCAN+rVV10, 0.33 (29%) in optB88-vdW and 0.29 (25%) in RPBE. In rev-vdW-DF2, all of them were too strong. RPBE's error is mostly that of NH₃ and two alkanes, which it binds too weakly or not at all. In rev-vdW-DF2, 7 differences between them of over 0.2 eV (0.61 on average) were 25% off, and 100% had the right sign. So rev-vdW-DF2 missed our pass mark (0.2 eV and 25%, with differences under 50% off and 85% right in sign). Trends between faces are barely tested. No measured case had a halogen, a precursor or a large ligand, or was on Mo or a compound.", "In all 26 whole reactions that were checked against tabulated enthalpies (of metal halides, carbonyls and RuO₄), all four methods put the way from the gaseous precursor to the film too far uphill, by a mean 1.6 to 1.9 eV a molecule (47% to 57% of the mean size). Their spread doesn't show this error, and how it's shared among the steps is unknown.", "A random 75 early fragments were searched again, about three times as hard and from another seed. In rev-vdW-DF2 that found a state over 0.1 eV lower (3% of a mean formation energy) in 6 of them, by at most 0.8 eV. The larger ones among them had had about 50 to 65 starts on PET-MAD, where later ones have 112."], "first_starts_that_became_something_else_on_PET-MAD": {"AlClI* + I*": 47, "AlCl* + 2 I*": 43, "AlI* + Cl* + I*": 2, "Al* + Cl* + 2 I*": 1}, "adsorption_energy_eV": {"reaction": "AlClI2(g) → AlClI2*", "rev-vdW-DF2": -2.57, "r²SCAN+rVV10": -2.77, "optB88-vdW": -2.53, "RPBE": -1.32, "range": "1.45 eV, 63% of their mean size (0.24 eV without RPBE)", "signs": "agree"}, "formation_energy_eV": {"reaction": "Al(solid) + HCl(g) + 2 HI(g) → AlClI2* + 1.5 H2(g)", "rev-vdW-DF2": -5.37, "r²SCAN+rVV10": -5.69, "optB88-vdW": -5.58, "RPBE": -4.06, "range": "1.63 eV, 31% of their mean size (0.32 eV without RPBE)", "signs": "agree"}, "desorption": {"about": "Whole, by detailed balance with an ideal gas, assuming that every collision sticks with no barrier, on 15 sites a nm². It may react sooner. The adsorbate's atoms vibrate harmonically on a rigid slab, with imaginary modes and those under 50 cm⁻¹ raised to that, which understates the entropy of what is loosely bound.", "°C": [200, 300, 400], "rev-vdW-DF2_zero_point_change_on_adsorbing_eV": 0.01, "free_energy_of_adsorption_at_10_Pa_eV": {"rev-vdW-DF2": [-1.23, -0.96, -0.7], "r²SCAN+rVV10": [-1.43, -1.16, -0.9], "optB88-vdW": [-1.19, -0.92, -0.66], "RPBE": [0.02, 0.29, 0.55]}, "log10_rate_constant_per_s": {"rev-vdW-DF2": [-9.4, -4.9, -1.7], "r²SCAN+rVV10": [-11.5, -6.6, -3.2], "optB88-vdW": [-9.0, -4.5, -1.4], "RPBE": [3.9, 6.2, 7.7], "range": [15.4, 12.8, 10.9], "range_without_RPBE": [2.5, 2.1, 1.8]}}, "in_rev-vdW-DF2": {"bonded": "Al to 1 Al and 1 Rh; I to 1 Rh (×2)", "bonds_to_the_slab_Å": {"Al1–Rh(s)": [2.39], "Al1–Al(s)": [3.17], "I3–Rh(s)": [2.82], "I4–Rh(s)": [2.82]}, "own_bonds_Å": {"Al1–Cl2": 2.14, "Al1–I3": 2.79, "Al1–I4": 2.79}, "bader_charge_e": 0.21, "bader_charges_e": {"Al1": 1.94, "Cl2": -0.81, "I3": -0.46, "I4": -0.46}, "work_function_eV": {"clean": 5.05, "with_it": 5.19}, "d_band_centre_of_the_bonded_atoms_when_clean_eV": -1.61, "largest_move_of_a_slab_atom_Å": 0.12, "wavenumbers_cm-1": "22 26 27 40 70 78 93 101 129 193 257 485", "poses_and_their_eV_above_it_on_the_structures_mesh": [["Al to 1 Al and 1 Rh; I to 1 Rh (×2)", 0.0], ["Al to 1 Rh; I to 1 Rh (×2)", 0.0], ["Al to 1 Al and 1 Rh; Cl to 1 Al and 1 Rh; I to 1 Rh", 0.09]], "structure_Å": "Al1 0.00 0.00 2.16; Cl2 -1.40 0.99 3.44; I3 2.24 1.59 2.68; I4 -0.75 -2.64 2.68; Al(s) -2.28 -0.19 -0.04; Rh(s) 0.32 -0.22 -0.20; Rh(s) 2.03 2.19 -0.07; Rh(s) -1.38 -2.64 -0.07"}, "doubts": ["Some of these results are doubtful; see the notes after them."], "notes_on_the_results": {"doubts": ["It has a pose 0.53 eV lower in rev-vdW-DF2 that counts as broken, though its Al–I distance is only 3.42 Å, so its energy depends on where a bond is taken to end.", "In DFT 2 of its 5 starts didn't stay whole, and the lowest of those became AlClI* + I*, so this minimum may be a high and short-lived one, whose energy is no guide to how strongly the face binds it."]}, "run_times": ["a search for a fragment's poses with the learned potential PET-MAD (68 atoms): 380 s on 16 vCPUs (Intel Xeon).", "relaxations with a learned potential, and not DFT (68 atoms): 18 s on one shared H100.", "rev-vdW-DF2 relaxation of a slab, 6 runs (64 to 68 atoms): 21 to 111 s each on 16 vCPUs (AMD EPYC, Intel Xeon).", "rev-vdW-DF2 single point on a slab, with a search for lower electronic states, 4 runs (64 to 68 atoms): 12 to 169 s each on 16 vCPUs (AMD EPYC).", "r²SCAN+rVV10 single point on a slab, with a search for lower electronic states, 2 runs (64 to 68 atoms): 72 to 88 s each on 16 vCPUs (AMD EPYC).", "optB88-vdW single point on a slab, with a search for lower electronic states, 2 runs (64 to 68 atoms): 21 to 26 s each on 16 vCPUs (AMD EPYC).", "RPBE single point on a slab, with a search for lower electronic states, 2 runs (64 to 68 atoms): 18 to 26 s each on 16 vCPUs (AMD EPYC).", "rev-vdW-DF2 force constants of an adsorbate by finite differences in the DFT code (68 atoms): 506 s on 16 vCPUs (Intel Xeon)."]}